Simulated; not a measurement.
{"formula": "CaRhAg", "space_group": "Imma", "property": "optical response and colour of a metal", "method": {"name": "r²SCAN", "program": "dft", "known_error": "In our tests on 21 metals, its reflectance near 633 nm missed the measured one by 4 percentage points in the median, but by 19 to 28 in copper, TiN and AuAl₂, and in an earlier test by 38 in VN."}, "notes": ["The spectrum is that of independent particles, without local fields or spin–orbit coupling. The free electrons' damping isn't calculated, but taken as 0.1 eV. The transitions between bands are smeared by 0.1 eV, and their lifetimes, which would smooth peaks and dips, are left out.", "A reflectance is a flat surface's at normal incidence, and the colour is that of its mirror reflection in daylight. They and ε are means over polarisations. The film is free-standing and has that mean ε, and the sunlight is AM1.5G. The sphere is far smaller than the wavelength, and a value for a range is a mean over photon energy.", "r²SCAN puts the filled d bands of Ag too high, so any transitions from them begin too low, in a true metal by some tenths of an eV.", "The lowest plasmon is taken as the first energy at which ε₁ rises through zero with an ε₂ under 2, or under 5 if that zero is sharp. The strongest peak of energy loss can lie far higher. Over 8 eV ε₁ often grazes zero, so the plasmon can be many eV wide, and another zero could have counted. Its energy hasn't been tested against measurement."], "structure": {"cell": {"a": 5.458, "b": 5.471, "c": 7.77}, "sites": [["Ca", "4e", 0, 0.25, 0.617], ["Rh", "4c", 0.25, 0.25, 0.25], ["Ag", "4a", 0, 0, 0]], "relaxed_in": "r²SCAN", "starting_structure": "a calculated one from the Alexandria database"}, "values": {"unscreened_plasma_energy_of_free_electrons_eV": 3.8, "least_unscreened_plasma_energy_over_polarisations_eV": 3.11, "polarisation_of_plasmon_and_onset": "along a", "lowest_plasmon_eV": 8.35, "interband_onset_eV": null, "reflectance_percent": {"450 nm": 56, "550 nm": 56, "633 nm": 59, "650 nm": 60}, "permittivity_at_633_nm": {"ε1": -3.2, "ε2": 17}, "interband_ε2": {"0.5 eV": 63, "0.75 eV": 41, "1 eV": 33, "1.25 eV": 27, "1.5 eV": 21, "2 eV": 17, "3 eV": 9.9, "5 eV": 3.9}, "plasmonic_quality_−ε1/ε2_at_633_nm": 0.18, "colour_CIELAB": {"L*": 80, "a*": 1, "b*": 1, "C*": 1}, "sunlight_absorbed_by_an_opaque_piece_percent": 39, "daylight_through_a_10_nm_film_percent": 26, "width_of_hyperbolic_range_eV": 0.0, "absorption_of_a_small_sphere_in_water_um2_per_um3": {"400 to 700 nm": 20, "700 to 1350 nm": 4.8}, "mean_interband_ε2_from_800_to_2500_nm": 35}, "ground_state": {"method": "r²SCAN", "program": "dft", "energy_above_hull_meV_per_atom": 52, "magnetic_order": "none"}, "notes_on_the_results": {"notes": ["The free electrons' plasma energy is 3.80 eV (4.7 along a, 3.1 along b and 3.4 along c). The plasmon is given for light polarised along a, where the crystal conducts best. That polarisation's ε₁ first rises through zero at 5.61 eV, but with an ε₂ of 2.8 that is too damped to count as a plasmon. With such a loss a zero counts only if its width is under a fifth of its energy, and this one's width is 3.23 eV. The lowest zero that is sharp, or has little loss, is the plasmon at 8.35 eV.", "For light polarised along a, the ε₂ of the transitions between bands is already over 1 at 0.3 eV, the lowest energy that is looked at, so no onset is given. A clear window, in which it stays under 1 just above the plasmon, is looked for only where the plasmon lies under 5 eV.", "At 633 nm, by axis, ε is −6.8 + 8.3i along a, 6.7 + 23i along b and −9.3 + 21i along c. Depending on the polarisation, it reflects 62% along a, 52% along b and 64% along c, a contrast of 12 points.", "The absorption of a small sphere of it in water has no strong, clear peak between 0.5 and 5 eV, but rises to 110 μm² per μm³ by 5 eV. The sphere's plasmon needs ε₁ near −3.5 and a small ε₂.", "From 0.90 eV to 2.27 eV, ε₁ is negative for one polarisation and positive for another, and that is the widest of several such stretches. But to count as hyperbolic it has to be larger in size than ε₂ in both, and no such range is 0.05 eV wide. Within that stretch it comes nearest at 1.60 eV, where ε is −16 + 13i along a, 7.1 + 20i along b and −6.0 + 27i along c."]}, "run_times": {"this_property": ["r²SCAN single point with independent-particle optics (6 atoms, 8×8×8 k-mesh, 102 bands, k·p interpolation between the k-points): 88 s on 4 vCPUs (AMD EPYC)."]}}